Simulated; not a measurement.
{"material": "amorphous C₆₃H₂₂Si₈N₇ at 1.987 g/cm³", "family": "covalent amorphous films", "design": {"base": "C", "second": "H", "second_percent": 22, "third": "N", "third_percent": 7, "fourth": "Si", "fourth_percent": 8, "packing": 69}, "nominal_atomic_percent": {"C": 63.0, "H": 22.0, "N": 7.0, "Si": 8.0}, "method": "One cell of this glass, which learned potentials quenched from the melt and DFT then relaxed. One cell's values scatter about the glass's. Springs hindered gas molecules from forming while it was hot, and where there is Si they also hinder any O from bonding to C or H. The density is an input. So fast a quench leaves far more dangling bonds than a real film has, and the composition may really crystallise or unmix. VASP then calculated the cells in r²SCAN+rVV10 at one k-point, without spin. A learned potential proposes how the ions follow a strain or a field, and directions in which it slides are pinned. That can leave one cell's modulus a fifth too high. The moduli are Voigt's averages, an upper bound. Neighbours are counted within 0.4 Å of the sum of their covalent radii but not across four-membered rings, and their means are over the atoms other than hydrogen. The mean bond length averages each kind of bond's median, and leaves out bonds to hydrogen. The formation energy is from the elements' crystals and molecules, with no correction. The electrons' responses are plain r²SCAN's. The spectrum is of independent electrons on a finer mesh, with the empty bands raised by HSE06's shift. The index is at 633 nm, from ε∞ in a finite field, with that spectrum's dispersion.", "check_against_measurements": {"summary": "Against measurements on deposited films, at their measured densities, this method's mean error, and its root-mean-square error in a change, were: Young's modulus 15% high and 31% (9 cases, and 4 with no value); index 31% high and 76% (10 cases, and 7 with no value); dielectric constant κ 4% low and 23% (13 cases, and 1 with no value). Over amorphous materials of all sorts, they were 1% high and 2% for 50 bond lengths, and 1% high and 13% for 53 coordination numbers. The index did no better than predicting no change. No formation energy or thermal conductivity was compared.", "properties": {"Young's modulus": {"bar": "missed, with an error in a change of 31%, against a bar of 22% and 143% for predicting no change", "least_change_taken_as_resolved": "37%"}, "dielectric constant κ": {"bar": "missed, with an error in a change of 23%, against a bar of 15% and 40% for predicting no change", "least_change_taken_as_resolved": "27%"}, "mean bond length": {"bar": "missed, with an error in a change of 2.7% among films, against a bar of 2% and 22% for predicting no change", "least_change_taken_as_resolved": "4%"}, "mean coordination number": {"bar": "missed, with an error in a change of 13% (15% among films), against a bar of 10% and 69% for predicting no change", "least_change_taken_as_resolved": "17%"}}, "failed": {"refractive index": "an error in a change of 76%, against a bar of 3.5% and 18% for predicting no change"}}, "atoms_in_the_cell": {"C": 73, "H": 25, "N": 9, "Si": 9}, "density_g_per_cm3": 1.987, "youngs_modulus_gpa": 117.204, "mean_coordination": 3.176, "mean_bond_length_angstrom": 1.522, "formation_energy_ev_per_atom": 0.179, "pressure_gpa": 3.281, "bulk_modulus_gpa": 86.088, "shear_modulus_gpa": 46.031, "hse06_gap_between_levels_at_gamma_ev": 0.198, "failures": ["It gave no response to a field. Its gap in r²SCAN is under 0.25 eV, which is too narrow for a finite field."], "structure_from_the_learned_potential": {"cubic_cell_side_angstrom": 10.229, "positions_angstrom": {"C": [[9.868, 7.325, 10.001], [2.915, 5.439, 4.21], [7.241, 2.324, 9.535], [9.022, 6.404, 1.827], [0.298, 1.213, 4.602], [7.427, 7.02, 0.089], [5.511, 6.417, 3.124], [9.513, 1.787, 0.823], [3.381, 4.398, 7.638], [7.889, 6.292, 2.675], [8.935, 6.695, 6.647], [6.982, 5.039, 7.0], [7.702, 5.966, 6.188], [0.901, 3.977, 1.667], [9.265, 2.757, 5.949], [10.056, 7.062, 5.671], [4.283, 4.782, 0.3], [8.233, 1.673, 1.346], [1.092, 6.13, 2.924], [1.534, 0.876, 8.158], [9.983, 2.405, 7.09], [7.139, 6.317, 4.948], [5.341, 5.538, 0.259], [6.008, 8.804, 9.149], [8.395, 8.851, 9.007], [6.401, 6.176, 0.718], [8.0, 6.834, 3.924], [3.627, 5.255, 5.414], [2.823, 3.802, 8.878], [9.708, 8.45, 9.196], [8.736, 2.461, 3.537], [4.503, 8.737, 1.134], [2.759, 4.533, 3.191], [4.128, 0.486, 8.375], [6.583, 3.313, 8.747], [3.674, 0.939, 0.449], [4.295, 0.154, 9.685], [7.257, 8.122, 9.472], [1.396, 5.264, 6.441], [1.603, 4.895, 2.416], [3.295, 0.761, 6.351], [0.462, 1.576, 1.548], [4.765, 4.266, 7.643], [2.789, 4.929, 6.511], [5.016, 5.399, 5.519], [9.473, 2.122, 4.747], [7.1, 2.116, 0.624], [0.88, 6.015, 5.425], [0.721, 1.382, 7.006], [5.105, 0.064, 7.46], [2.859, 2.684, 1.702], [1.053, 0.87, 5.722], [5.837, 6.024, 4.541], [1.808, 6.416, 4.246], [8.787, 6.793, 0.501], [10.178, 6.741, 2.635], [9.857, 3.299, 8.229], [6.599, 5.793, 2.203], [4.994, 9.192, 10.106], [6.017, 9.363, 7.85], [4.779, 0.729, 6.184], [2.37, 0.291, 5.469], [5.603, 4.89, 6.698], [3.441, 3.322, 2.839], [1.408, 2.658, 1.548], [8.228, 1.482, 2.779], [8.844, 4.127, 8.527], [2.954, 0.908, 7.715], [3.639, 2.285, 0.54], [7.461, 4.162, 8.011], [4.073, 3.457, 9.77], [4.404, 2.685, 3.655], [5.216, 3.526, 8.735]], "H": [[5.115, 1.774, 6.331], [8.559, 3.57, 5.986], [3.387, 5.19, 0.771], [0.628, 6.949, 0.014], [0.956, 8.793, 0.749], [4.544, 6.03, 2.824], [6.257, 2.501, 1.185], [1.353, 1.421, 9.086], [8.07, 1.839, 9.042], [9.606, 2.323, 10.123], [6.538, 4.702, 2.277], [8.549, 7.642, 7.033], [8.198, 9.777, 8.488], [2.139, 4.457, 9.419], [10.113, 4.203, 1.359], [4.766, 1.13, 2.519], [8.81, 3.486, 3.172], [9.346, 6.207, 7.527], [6.758, 9.043, 7.131], [2.295, 2.894, 8.625], [9.0, 4.759, 9.398], [7.144, 9.171, 1.379], [0.809, 5.112, 7.334], [0.478, 3.362, 8.89], [4.621, 3.154, 4.609]], "N": [[4.58, 9.134, 3.956], [2.161, 7.798, 4.723], [6.913, 9.127, 2.363], [2.096, 9.798, 2.762], [9.531, 9.365, 3.373], [7.131, 10.074, 4.9], [1.702, 9.191, 0.19], [1.981, 8.281, 7.681], [4.981, 1.514, 3.441]], "Si": [[2.892, 9.272, 4.17], [1.389, 7.884, 6.256], [5.419, 8.314, 2.655], [0.548, 0.324, 2.983], [5.551, 0.183, 4.632], [9.539, 7.769, 3.996], [1.178, 9.234, 8.791], [2.923, 9.689, 1.26], [7.907, 10.014, 3.454]]}}, "structure_relaxed_by_dft": {"cubic_cell_side_angstrom": 10.229, "positions_angstrom": {"C": [[9.861, 7.298, 9.997], [2.892, 5.411, 4.204], [7.175, 2.249, 9.526], [9.006, 6.395, 1.833], [0.342, 1.226, 4.619], [7.418, 7.029, 0.078], [5.513, 6.446, 3.127], [9.484, 1.752, 0.817], [3.346, 4.357, 7.631], [7.892, 6.273, 2.685], [8.934, 6.675, 6.679], [6.956, 5.038, 7.028], [7.692, 5.967, 6.208], [0.904, 3.996, 1.61], [9.285, 2.749, 5.98], [10.044, 7.078, 5.699], [4.231, 4.842, 0.289], [8.227, 1.722, 1.366], [1.081, 6.128, 2.926], [1.554, 0.856, 8.176], [9.967, 2.363, 7.136], [7.121, 6.326, 4.969], [5.303, 5.592, 0.278], [6.009, 8.827, 9.133], [8.405, 8.832, 8.968], [6.393, 6.181, 0.722], [8.001, 6.815, 3.95], [3.611, 5.222, 5.413], [2.793, 3.786, 8.892], [9.714, 8.422, 9.174], [8.806, 2.517, 3.555], [4.525, 8.756, 1.15], [2.746, 4.519, 3.182], [4.172, 0.557, 8.369], [6.55, 3.282, 8.749], [3.639, 0.922, 0.434], [4.301, 0.157, 9.67], [7.25, 8.128, 9.449], [1.356, 5.187, 6.405], [1.591, 4.891, 2.393], [3.315, 0.793, 6.35], [0.471, 1.563, 1.547], [4.739, 4.277, 7.655], [2.754, 4.859, 6.49], [4.993, 5.402, 5.522], [9.529, 2.158, 4.764], [7.08, 2.142, 0.631], [0.87, 6.007, 5.43], [0.705, 1.334, 7.043], [5.184, 0.18, 7.454], [2.841, 2.654, 1.718], [1.048, 0.836, 5.757], [5.815, 6.038, 4.553], [1.797, 6.4, 4.26], [8.772, 6.78, 0.491], [10.17, 6.738, 2.643], [9.822, 3.252, 8.282], [6.589, 5.782, 2.209], [5.005, 9.208, 10.078], [6.054, 9.445, 7.831], [4.797, 0.823, 6.168], [2.391, 0.275, 5.496], [5.578, 4.903, 6.718], [3.453, 3.324, 2.812], [1.389, 2.641, 1.558], [8.27, 1.545, 2.798], [8.815, 4.101, 8.555], [2.979, 0.936, 7.725], [3.616, 2.267, 0.543], [7.434, 4.147, 8.025], [4.046, 3.475, 9.8], [4.481, 2.723, 3.58], [5.188, 3.534, 8.754]], "H": [[5.094, 1.89, 6.246], [8.579, 3.566, 6.018], [3.296, 5.299, 0.624], [0.617, 6.928, 0.045], [0.972, 8.734, 0.761], [4.538, 6.08, 2.81], [6.293, 2.657, 1.18], [1.36, 1.382, 9.116], [7.956, 1.694, 9.019], [9.585, 2.076, 10.023], [6.521, 4.687, 2.291], [8.543, 7.604, 7.125], [8.226, 9.762, 8.439], [2.107, 4.468, 9.403], [10.134, 4.234, 1.244], [4.869, 1.121, 2.483], [8.872, 3.55, 3.199], [9.361, 6.151, 7.542], [6.775, 9.091, 7.103], [2.256, 2.871, 8.683], [8.969, 4.765, 9.409], [7.139, 9.246, 1.356], [0.754, 5.0, 7.287], [0.44, 3.315, 8.952], [4.721, 3.217, 4.518]], "N": [[4.607, 9.161, 3.973], [2.189, 7.787, 4.749], [6.928, 9.193, 2.349], [2.114, 9.782, 2.785], [9.55, 9.368, 3.381], [7.16, 10.101, 4.902], [1.704, 9.159, 0.204], [2.025, 8.243, 7.699], [5.065, 1.537, 3.396]], "Si": [[2.919, 9.257, 4.193], [1.402, 7.864, 6.275], [5.445, 8.342, 2.661], [0.57, 0.318, 2.995], [5.574, 0.225, 4.632], [9.53, 7.775, 4.022], [1.197, 9.19, 8.796], [2.922, 9.659, 1.281], [7.939, 10.053, 3.45]]}}, "run_times": ["melt and quenches on learned NEPs in LAMMPS, and an anneal on PET-MAD-S 1.6, 6 runs (116 to 118 atoms): 4,502 to 6,259 s each on 4 vCPUs (AMD EPYC).", "r²SCAN+rVV10 relaxation in VASP, 5 runs (116 to 118 atoms): 386 to 597 s each on 16 vCPUs (AMD EPYC, Intel Xeon).", "a step, with no result, 3 runs: 72 to 107 s each on 16 vCPUs (AMD EPYC).", "r²SCAN+rVV10 elastic constants in VASP, 5 runs (116 to 118 atoms): 695 to 1,794 s each on 16 vCPUs (AMD EPYC).", "HSE06 levels in VASP, 3 runs (116 to 118 atoms): 133 to 664 s each on 16 vCPUs (AMD EPYC).", "r²SCAN optical spectrum in VASP, 3 runs (116 to 118 atoms): 218 to 487 s each on 16 vCPUs (AMD EPYC)."]}